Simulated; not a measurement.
{"formula": "LiTlPaTe3", "space_group": "P2_1/m", "property": "magnetic ordering temperature, exchange couplings and magnons", "method": {"name": "r²SCAN linear response, with a classical Monte Carlo", "program": "The DFT code and UppASD 6.0.2", "known_error": "Our tests had too few crystals with such spins to give its error."}, "notes": ["These values belong to the calculated collinear order, which may well not be the real one, and another order would have others.", "The spins are turned slightly, with all the electrons free to relax, and the energy is mapped on E = −Σ J e·e over pairs of unit vectors, so a positive J favours parallel spins.", "The response is on a k-mesh of 36 points, with 252 empty bands and a smearing of 0.05 eV.", "The Curie–Weiss temperature is much rougher than an ordering temperature, and can have the wrong sign where couplings compete.", "With the same couplings, quantum spins S would have mean-field and Curie–Weiss temperatures (S + 1)/S times as large as these classical ones.", "The remaining notes are on the crystal's structure and ground state.", "Few compounds of Pa have been made, so a missing competing phase is likelier than usual.", "A partly filled 5f shell has several states in r²SCAN, and a calculation can end in one that is up to 0.1 eV per atom above the lowest, with another gap and another ranking of the magnetic orders.", "With moments on an open 5f shell, the gap in r²SCAN+rVV10 was typically one to two thirds of HSE06's in our tests, both without spin–orbit coupling, which may narrow them.", "With spin–orbit coupling a gap in r²SCAN+rVV10 is usually too narrow, so it needn't be nearer the real one than the gap without.", "r²SCAN+rVV10 can choose the wrong magnetic order, or give one to a crystal that really has none."], "caution": "Some of these results are doubtful; see the notes after them.", "structure": {"cell": {"a": 9.382, "b": 4.5, "c": 9.895, "beta": 103.91}, "sites": [["Li", "2e", 0.0805, 0.25, 0.0902], ["Tl", "2e", 0.1916, 0.25, 0.7492], ["Pa", "2e", 0.6771, 0.25, 0.6607], ["Te", "2e", 0.1122, 0.25, 0.3771], ["Te", "2e", 0.5538, 0.25, 0.3341], ["Te", "2e", 0.778, 0.25, 0.9732]], "relaxed_in": "r²SCAN+rVV10", "starting_structure": "a calculated one from the Alexandria database"}, "values": {"neel_temperature_K": null}, "ground_state": {"method": "r²SCAN+rVV10", "program": "dft", "energy_above_hull_meV_per_atom": 30, "magnetic_order": "antiferromagnetic"}, "notes_on_the_results": {"notes": ["Because of the f moments of Pa, none of the figures below is given as a value.", "In this calculation it is an insulator. Its spins are Pa 1.02 μB, with what they induce around them. Spin–orbit coupling is left out, and the functional describes the f moments of Pa badly, so what follows may be far from the truth.", "The chief couplings in meV, each with the first atom's number of such neighbours and how their spins lie: Pa–Pa −1.36 (2 at 4.50 Å, opposed), −0.68 (2 at 4.60 Å, half opposed), +0.06 (2 at 7.82 Å, half opposed), +0.11 (2 at 7.85 Å, half opposed), −0.05 (2 at 8.20 Å, half opposed), −0.10 (2 at 9.00 Å, parallel).", "All of one atom's couplings add up to: Pa +2.58 meV. In such a sum each counts as positive where it favours this order. The model fades them out between 7 and 14 Å, and each sum is of the faded ones, though the chief couplings are given whole. Pairs that the crystal's symmetry relates have different couplings in this order, which no Heisenberg model on a rigid lattice would give. The couplings are therefore averaged, and then add up to: Pa +2.52 meV. In the model, parallel spins lie 3.3 meV per spin above this order, with the structure held.", "Cooled in UppASD, the model ends in a spiral or canted state, 0.18 meV per spin below this order. That gain is 12.6% of the cooled state's energy. In that state the Pa–Pa pairs at 4.60 Å that are parallel in this order have a mean cosine of −0.22, and the Pa–Pa pairs at 4.60 Å that are opposed in this order have a mean cosine of −0.22. That is for the averaged couplings. With those that were calculated, a small turn lowers this order's energy.", "In a classical Monte Carlo (UppASD) the cooled state orders at 2.6 K, against 11 K in mean field. That state isn't the collinear order that was calculated. Couplings from small turns may not hold so far from the calculated order, so they suggest only that turning some spins would lower it. In one direction its order has next to no stiffness, since its layers or chains are hardly coupled or since couplings cancel, and a lone layer or chain of such spins never quite orders. So the Monte Carlo's figure is only an estimate: the temperature at which the order spreads across the finite sample that was simulated, or across one of its layers. Whether and where the real crystal orders would depend on its anisotropy and on quantum fluctuations, which are left out. The Curie–Weiss temperature is −16 K for these classical spins.", "In our tests this response put near neighbours' couplings up to about 4 meV too far in favour of the order that it started from. With couplings as weak as these, that can decide whether the order is stable, and raise its temperature and its magnons' energies and speeds.", "The remaining notes are on the crystal's structure and ground state.", "The ground state's moments on protactinium are the spins alone, without the orbital moments that spin–orbit coupling brings. The real moments on protactinium, and their order, may be quite different, or they may vanish.", "The ground state's band edges weren't searched for again with spin–orbit coupling, so its gap with that may be too wide."]}, "run_times": {"this_property": ["r²SCAN single point (24 atoms, 3×3×3 k-mesh, spin-polarised, light settings): 53 s on 16 vCPUs (Intel Xeon).", "r²SCAN single point with exchange couplings (24 atoms, 36 k-points, spin-polarised): 15 min on 32 vCPUs (Intel Xeon).", "UppASD, classical Heisenberg Monte Carlo temperature scan with the model's ground state (4 spins and 120 couplings per cell, supercells of some thousands of spins): 53 s on 16 vCPUs (AMD EPYC).", "Together these used 8.4 vCPU-hours."]}}